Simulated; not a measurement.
{"material": "amorphous SiO₂/largely crystalline HfO₂ with an oxide layer of 75% Zr and 25% B", "family": "dipole layers between amorphous silica and largely crystalline hafnia", "design": {"dopant": "B", "codopant": "Zr", "share": 75}, "added_cations_1e14_per_cm2": {"B": 1.81, "Zr": 5.44}, "method": "Learned potentials made this structure. NEP89 quenched the two films, and PET-MAD relaxed them, and then, with every mass set to 25 u, melted the middle of the stack at 5000 K, held it at 3200 K for 4.5 ps, cooled it to 1400 K in 9 ps and then to 100 K, and relaxed it. r²SCAN at 500 eV (PAW, Γ point, dipole correction) then relaxed it for up to 12 steps, towards 0.12 eV/Å. Atoms tagged 0 stayed where the potentials put them, and those tagged 2 moved as one body. The undoped stacks' and crystalline oxides' values were calculated beforehand in the DFT code, with the same PAW files. A threshold shift is the vacuum step of a blank, which is the same stack with a layer of HfO₂, less this stack's.", "check_against_measurements": "This method missed its check: for six elements, differences between mean shifts were 0.32 V off, where 0.25 was allowed and predicting no change gives 0.44. That supports a large change's direction, and not its size. The other quantities are unchecked. No measured shift was compared for B. No measured shift was compared for Zr.", "limits": "There is no silicon channel, gate metal or fixed charge, and the layer was put at the interface by hand. The potentials have no explicit long-range electrostatics. PET-MAD's energies favour large dipoles more than r²SCAN's do, so it probably exaggerates differences between layers. The slab's free faces can set its gap. The melt's height is fixed by an assumed volume for each oxide, which the added thickness mostly repeats.", "note": "This is one small glass. Its step scatters from glass to glass by 0.6 to 1.2 V, depending on the layer, so only the mean of many is a prediction. A state's shares are as the DFT code divides it among the atoms, and another division would give other shares.", "zero_of_the_shifts": "The blank only adds HfO₂ to HfO₂, which should shift nothing, yet its vacuum step lies 0.26 ± 0.05 V from that of the stack with no layer, for an unknown cause. So the zero of these shifts is unsure by about that much, and those from the blank were mostly more negative than the measured ones. This layer's mean shift is negative from the blank and positive from the stack with no layer, so the calculation doesn't show which way it moves a threshold.", "threshold_shift_of_all_cells_V": {"mean": -0.106, "standard_error": 0.074, "cells": 128, "mean_from_the_stack_with_no_layer": 0.158}, "r2SCAN": {"vacuum_step_hafnia_less_silica_eV": 0.455, "slab_gap_eV": 3.562, "highest_filled_state_shares": {"Si": 0.0, "O": 0.96, "Hf": 0.04, "Zr": 0.0, "B": 0.0}, "lowest_empty_state_shares": {"Si": 0.01, "O": 0.38, "Hf": 0.03, "Zr": 0.58, "B": 0.0}, "threshold_shift_V": -1.722, "largest_force_left_eV_per_angstrom": 0.063, "dopants": {"B": {"effective_coordination_number": 2.99, "oxygen_bond_angstrom": 1.367, "share_of_its_oxygens_on_Si": 0.67, "share_of_its_oxygens_on_Hf": 0.33}, "Zr": {"effective_coordination_number": 4.94, "oxygen_bond_angstrom": 2.063, "share_of_its_oxygens_on_Si": 0.14, "share_of_its_oxygens_on_Hf": 0.77}}, "Si_O_Si_bridges": 44, "oxygens_on_one_Si": 8, "O_O_bonds": 0}, "structure_from_the_learned_potentials": {"cell_angstrom": [10.5, 10.5, 29.0], "elements": "Si O Si O O O O O O Si O O Si O O O Si O O O Si O O O Si O O O O O Si O Si Si Si Si Si Si O O O O O Si Si O O O Si O O Si O Si Si O O Si O Si O O O O Si O O O O O Si O O O O Hf O O O O Hf O O Hf O Hf Hf O O O O O Hf O Hf O Hf O Hf Hf Hf O Hf O Hf O Hf O Hf O O Hf O O Hf O Hf O O O O O O Hf Hf Hf Hf O O O O Hf O O O O O O O O O Hf O O Zr Zr O O B Zr O O B Zr Zr O Zr O O O O O O O O O O", "tags": "11010110011110111000000011111010111100011100100100101001100110111001000112222112122212121111211211121212221122211211221112111221122222221111221211111111111111111111111", "positions_angstrom": [[6.728, 3.958, 14.147], [6.712, 4.391, 12.557], [9.562, 9.841, 6.499], [0.068, 7.274, 11.525], [8.583, 8.67, 5.89], [9.934, 4.553, 11.1], [2.814, 1.08, 12.799], [3.155, 3.699, 8.054], [9.185, 4.072, 5.794], [3.269, 5.073, 11.455], [2.761, 0.003, 10.341], [0.62, 9.954, 11.714], [8.0, 7.842, 9.614], [2.905, 9.26, 7.786], [3.846, 8.229, 10.191], [6.035, 3.5, 9.995], [2.73, 9.157, 9.398], [1.441, 1.63, 7.489], [7.373, 2.01, 5.973], [2.531, 6.176, 7.504], [7.741, 3.559, 6.425], [5.068, 5.57, 7.783], [2.299, 7.861, 5.563], [6.284, 1.317, 8.245], [2.233, 10.393, 11.91], [1.243, 2.984, 9.815], [9.184, 8.925, 10.008], [4.257, 3.865, 11.855], [8.706, 1.42, 12.802], [8.574, 0.166, 7.515], [6.744, 8.706, 12.054], [7.752, 3.458, 8.08], [3.9, 7.979, 11.8], [7.003, 2.508, 9.137], [5.785, 3.46, 11.596], [7.552, 1.22, 11.693], [7.122, 0.737, 6.988], [2.515, 6.272, 5.886], [0.587, 4.054, 7.509], [2.825, 8.949, 12.584], [6.142, 1.947, 12.066], [3.398, 5.465, 9.905], [2.121, 0.061, 5.585], [1.067, 1.28, 5.92], [9.471, 6.066, 11.376], [4.037, 5.784, 5.409], [10.129, 0.573, 5.586], [1.272, 8.496, 9.618], [3.575, 5.255, 8.338], [0.416, 9.106, 7.01], [3.798, 1.75, 19.974], [7.108, 8.424, 6.589], [8.782, 6.111, 12.87], [5.492, 5.781, 6.223], [1.964, 9.177, 6.46], [6.764, 7.942, 10.646], [5.252, 8.409, 12.597], [1.657, 3.068, 8.226], [7.347, 8.009, 8.149], [0.704, 3.566, 11.238], [8.622, 6.392, 10.017], [6.373, 9.893, 6.43], [3.628, 6.448, 12.215], [1.831, 4.53, 11.894], [0.136, 8.706, 10.741], [0.985, 2.749, 5.211], [1.237, 5.369, 5.338], [7.99, 1.797, 10.237], [6.233, 7.219, 5.957], [6.572, 4.59, 5.897], [0.334, 4.105, 5.908], [6.729, 5.326, 15.083], [7.102, 10.205, 11.695], [2.3, 8.243, 21.968], [0.537, 3.31, 23.783], [4.049, 7.129, 22.255], [5.794, 5.723, 21.769], [7.951, 10.2, 15.747], [0.567, 9.64, 19.494], [7.553, 0.503, 23.72], [4.623, 8.298, 18.518], [4.045, 3.314, 23.782], [0.543, 0.501, 23.726], [4.043, 1.878, 22.257], [5.379, 8.298, 16.124], [0.549, 7.127, 22.262], [7.587, 2.967, 18.6], [7.541, 3.312, 23.779], [7.07, 1.69, 17.051], [10.31, 1.544, 14.501], [7.496, 7.011, 20.194], [10.0, 1.139, 17.222], [9.291, 4.462, 23.356], [0.325, 5.039, 15.48], [5.621, 5.386, 19.726], [2.287, 0.466, 21.772], [9.455, 0.322, 19.656], [0.321, 2.399, 12.288], [8.665, 1.678, 15.86], [2.291, 4.461, 23.357], [9.123, 5.974, 19.627], [5.793, 2.994, 21.962], [8.971, 5.196, 15.909], [4.041, 5.753, 23.723], [0.539, 1.876, 22.254], [4.055, 8.562, 23.783], [3.85, 2.812, 18.227], [10.478, 4.453, 19.629], [5.794, 4.463, 23.351], [7.548, 8.562, 23.781], [5.799, 8.246, 21.96], [1.445, 8.186, 18.415], [8.821, 3.592, 17.113], [9.292, 5.722, 21.776], [1.795, 5.116, 19.622], [5.731, 3.547, 18.541], [9.302, 9.714, 23.352], [9.302, 8.244, 21.968], [4.34, 7.026, 20.105], [0.514, 1.594, 20.132], [5.645, 9.922, 18.357], [0.554, 8.559, 23.789], [4.876, 10.376, 14.7], [1.292, 1.252, 16.203], [2.215, 0.482, 19.736], [7.544, 1.878, 22.25], [5.802, 9.711, 23.352], [3.007, 9.14, 19.433], [0.598, 6.958, 19.972], [5.796, 0.47, 21.769], [7.54, 5.755, 23.728], [7.549, 7.129, 22.256], [4.045, 0.503, 23.725], [2.29, 2.99, 21.971], [9.297, 0.469, 21.765], [2.285, 5.718, 21.773], [3.391, 6.648, 15.164], [1.995, 3.714, 17.937], [4.152, 4.514, 16.616], [8.173, 3.394, 14.647], [0.543, 5.751, 23.733], [2.3, 9.712, 23.357], [7.897, 1.618, 19.975], [9.291, 2.996, 21.963], [5.94, 0.07, 16.54], [2.153, 4.875, 16.302], [5.444, 3.02, 14.393], [3.765, 4.455, 19.666], [8.457, 7.182, 13.68], [3.911, 1.68, 14.527], [1.951, 6.232, 17.887], [7.636, 4.595, 19.715], [9.984, 1.801, 13.179], [5.143, 6.141, 16.072], [3.554, 8.777, 15.168], [4.52, 1.581, 16.575], [8.91, 8.583, 16.79], [7.81, 8.261, 13.167], [8.56, 9.411, 18.503], [2.342, 1.129, 17.851], [8.74, 7.156, 15.011], [8.952, 6.487, 17.535], [3.09, 8.511, 17.108], [2.313, 10.41, 15.221], [2.317, 2.775, 15.371], [5.635, 6.486, 17.984], [0.323, 8.718, 16.834]]}, "structure_after_r2SCAN": {"cell_angstrom": [10.5, 10.5, 29.0], "elements": "Si O Si O O O O O O Si O O Si O O O Si O O O Si O O O Si O O O O O Si O Si Si Si Si Si Si O O O O O Si Si O O O Si O O Si O Si Si O O Si O Si O O O O Si O O O O O Si O O O O Hf O O O O Hf O O Hf O Hf Hf O O O O O Hf O Hf O Hf O Hf Hf Hf O Hf O Hf O Hf O Hf O O Hf O O Hf O Hf O O O O O O Hf Hf Hf Hf O O O O Hf O O O O O O O O O Hf O O Zr Zr O O B Zr O O B Zr Zr O Zr O O O O O O O O O O", "tags": "11010110011110111000000011111010111100011100100100101001100110111001000112222112122212121111211211121212221122211211221112111221122222221111221211111111111111111111111", "positions_angstrom": [[6.428, 4.069, 14.011], [6.437, 4.507, 12.416], [9.562, 9.841, 6.499], [0.017, 7.186, 11.457], [8.583, 8.67, 5.89], [9.797, 4.497, 11.034], [2.592, 1.138, 12.684], [3.155, 3.699, 8.054], [9.185, 4.072, 5.794], [3.103, 5.061, 11.415], [2.664, -0.02, 10.292], [0.533, 9.882, 11.671], [7.948, 7.797, 9.607], [2.905, 9.26, 7.786], [3.771, 8.205, 10.193], [5.899, 3.5, 9.897], [2.666, 9.121, 9.388], [1.441, 1.63, 7.489], [7.373, 2.01, 5.973], [2.531, 6.176, 7.504], [7.741, 3.559, 6.425], [5.068, 5.57, 7.783], [2.299, 7.861, 5.563], [6.284, 1.317, 8.245], [2.114, 10.388, 11.851], [1.202, 2.972, 9.793], [9.115, 8.883, 10.01], [4.043, 3.791, 11.704], [8.508, 1.284, 12.735], [8.574, 0.166, 7.515], [6.625, 8.717, 11.931], [7.752, 3.458, 8.08], [3.808, 7.945, 11.802], [6.946, 2.538, 9.117], [5.597, 3.474, 11.494], [7.366, 1.202, 11.613], [7.122, 0.737, 6.988], [2.515, 6.272, 5.886], [0.587, 4.054, 7.509], [2.752, 8.965, 12.555], [6.006, 1.993, 12.003], [3.292, 5.502, 9.88], [2.121, 0.061, 5.585], [1.067, 1.28, 5.92], [9.376, 6.018, 11.308], [4.037, 5.784, 5.409], [10.129, 0.573, 5.586], [1.209, 8.447, 9.573], [3.575, 5.255, 8.338], [0.416, 9.106, 7.01], [3.354, 1.894, 19.826], [7.108, 8.424, 6.589], [8.604, 6.143, 12.746], [5.492, 5.781, 6.223], [1.964, 9.177, 6.46], [6.671, 7.859, 10.578], [5.19, 8.328, 12.556], [1.657, 3.068, 8.226], [7.347, 8.009, 8.149], [0.571, 3.522, 11.193], [8.574, 6.343, 9.924], [6.373, 9.893, 6.43], [3.485, 6.417, 12.205], [1.661, 4.527, 11.859], [0.073, 8.635, 10.709], [0.985, 2.749, 5.211], [1.237, 5.369, 5.338], [7.911, 1.85, 10.227], [6.233, 7.219, 5.957], [6.572, 4.59, 5.897], [0.334, 4.105, 5.908], [6.428, 5.428, 14.945], [6.808, 10.223, 11.457], [1.827, 8.379, 21.779], [0.064, 3.446, 23.594], [3.576, 7.265, 22.066], [5.322, 5.859, 21.58], [7.59, 10.284, 15.569], [0.146, 9.772, 19.308], [7.08, 0.639, 23.531], [4.231, 8.418, 18.398], [3.572, 3.45, 23.593], [0.071, 0.637, 23.537], [3.57, 2.014, 22.068], [5.021, 8.389, 15.934], [0.076, 7.263, 22.073], [7.166, 3.086, 18.414], [7.068, 3.448, 23.59], [6.7, 1.784, 16.864], [10.034, 1.666, 14.409], [7.013, 7.125, 19.988], [9.638, 1.228, 17.059], [8.818, 4.598, 23.168], [-0.037, 5.112, 15.304], [5.197, 5.491, 19.554], [1.814, 0.602, 21.583], [9.015, 0.434, 19.493], [0.09, 2.328, 12.153], [8.309, 1.752, 15.715], [1.818, 4.597, 23.168], [8.68, 6.111, 19.458], [5.32, 3.13, 21.773], [8.623, 5.273, 15.764], [3.569, 5.889, 23.534], [0.066, 2.012, 22.066], [3.582, 8.698, 23.594], [3.433, 2.94, 18.082], [10.044, 4.593, 19.422], [5.321, 4.599, 23.162], [7.076, 8.698, 23.592], [5.327, 8.382, 21.771], [1.058, 8.312, 18.281], [8.44, 3.666, 16.936], [8.819, 5.858, 21.587], [1.363, 5.242, 19.442], [5.318, 3.663, 18.353], [8.829, 9.85, 23.163], [8.83, 8.38, 21.779], [3.866, 7.126, 19.922], [0.053, 1.715, 19.936], [5.291, 10.015, 18.185], [0.081, 8.695, 23.6], [4.506, 10.476, 14.561], [0.942, 1.396, 16.058], [1.775, 0.616, 19.566], [7.071, 2.014, 22.062], [5.329, 9.847, 23.163], [2.61, 9.296, 19.281], [0.154, 7.093, 19.787], [5.324, 0.606, 21.58], [7.067, 5.891, 23.54], [7.076, 7.265, 22.067], [3.573, 0.639, 23.536], [1.817, 3.126, 21.782], [8.825, 0.605, 21.576], [1.812, 5.854, 21.584], [2.994, 6.769, 15.038], [1.588, 3.854, 17.75], [3.78, 4.628, 16.417], [7.862, 3.455, 14.448], [0.07, 5.887, 23.544], [1.828, 9.848, 23.168], [7.452, 1.732, 19.773], [8.818, 3.132, 21.774], [5.594, 0.141, 16.375], [1.792, 5.043, 16.136], [5.132, 3.155, 14.235], [3.338, 4.57, 19.486], [8.316, 7.258, 13.518], [3.596, 1.824, 14.449], [1.553, 6.369, 17.72], [7.216, 4.713, 19.522], [9.75, 1.788, 13.081], [4.783, 6.251, 15.898], [3.172, 8.896, 15.056], [4.176, 1.68, 16.429], [8.541, 8.665, 16.623], [7.825, 8.394, 12.937], [8.164, 9.504, 18.311], [1.986, 1.288, 17.698], [8.484, 7.235, 14.849], [8.529, 6.581, 17.358], [2.731, 8.632, 16.985], [1.934, 10.526, 15.097], [1.988, 2.9, 15.207], [5.19, 6.593, 17.813], [-0.049, 8.798, 16.681]]}, "run_times": ["melt and quench of 2 cells with the learned potential PET-MAD, 64 runs (167 atoms): 2,121 to 6,222 s each on 4 vCPUs (AMD EPYC, Intel Xeon).", "r²SCAN relaxation, 128 runs (167 atoms): 126 to 1,137 s each on 16 vCPUs (AMD EPYC, Intel Xeon).", "HSE06 single point, 4 runs (167 atoms): 639 to 1,405 s each on 16 vCPUs (AMD EPYC, Intel Xeon)."]}